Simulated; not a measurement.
{"step": "cyclo[CH2CH2CHCHCH]* → CpH* + H*", "abbreviations": {"CpH": "cyclopentadiene, C5H6"}, "face": "NiAl(100)", "about": "Part of a network of reactions for the thermal atomic layer deposition of NiAl on itself. The slab was cut from the crystal at rev-vdW-DF2's lattice (a = 2.881 Å), and is 8.6 Å thick, with its lowest 57% of atoms held and Al outermost. In rev-vdW-DF2 its surface energy is 26% above that of the lowest face that was tried, (110), at chemical potentials midway between those of the film's equilibria with its two neighbouring solids. In rev-vdW-DF2's tests of this slab with Cl, CO and an adatom, a finer k-mesh than the energies' moved an energy of adsorption by up to 0.02 eV (1.4%), a wider cell (where the site was the same) by 0.007 eV (0.4%), and more held layers by 0.03 eV (1.9%), where the percentages are of those energies' mean size.", "method": "Plane-wave PAW DFT in our DFT code. rev-vdW-DF2 made the structures and vibrations, from starts that learned potentials proposed, and r²SCAN+rVV10, optB88-vdW and RPBE are single points on those structures. optB88-vdW is close kin to rev-vdW-DF2, so their agreement shows little, and RPBE has no dispersion, so it binds large fragments too weakly. A star marks what is adsorbed. Each fragment is alone in its cell on a clean face, where a film that grows is crowded and rough. Energies are electronic, with no zero-point energy unless they say so. The slab is Al48Ni36, with its lowest 48 atoms held, in a cell of 1.00 nm² by 25 Å, with a dipole correction. Its k-mesh is 2×2 shifted for structures and 3×3 shifted for energies, which are extrapolated from a Gaussian smearing of 0.2 eV. Each energy had a search for lower electronic states. rev-vdW-DF2's also tested for a magnet, and the other methods have spin only where it found one. Wavenumbers are with the slab held still, so by the reduced mass the stretch of a bond to one of its atoms is too low, by up to about half where that atom is much the lighter. Reactants and products are each at their lowest found, and apart, from runs that aren't among those timed here. Atoms count as bonded within 1.22 times the sum of their covalent radii plus 0.1 Å, and hollows of different stacking aren't told apart.", "search": "The learned potential PET-MAD began 18 scans and 40 guesses with the bonds half made, and refined the lowest, which it also tried at 24 other places. Another learned potential climbed from 32 copies of the lowest tops. DFT tried 2 of the lowest paths, and a lower one may exist. Moves between sites and conformers are taken to be faster than the step. One calculator jumped between all these structures, which is the likely cause of any warning on its trajectory's energy.", "known_errors": ["Against 15 barriers of small molecules on Ru, Rh, Ir and NiAl, derived from measurements (three are those of functionals that match molecular beams, one of them RPBE), the mean absolute error was 0.41 eV (46% of the mean size) in rev-vdW-DF2, 0.50 (55%) in r²SCAN+rVV10, 0.35 (39%) in optB88-vdW and 0.16 (18%) in RPBE. On average rev-vdW-DF2 put the 7 from the gas 0.56 eV (77%) too low, the 5 splittings on the surface 0.29 eV (31%) too low and the 3 recombinations 0.28 eV (22%) too high. In rev-vdW-DF2, 29 differences between them of over 0.2 eV (0.87 on average) were 58% off, and 86% had the right sign. So rev-vdW-DF2 missed our pass mark (0.2 eV and 25%, with differences under 50% off and 85% right in sign). RPBE met it. Trends between faces are barely tested. No measured case had a halogen, a precursor or a large ligand, or was on Mo or a silicide.", "A random 162 steps were searched again on PET-MAD alone, about three times as hard and from another seed. In rev-vdW-DF2 its top was over 0.1 eV lower (about 14% of a typical barrier) in 24, and that much higher in 11. Only 10 of the lower ones were converged saddles that lead to the products, and those were at most 0.5 eV lower.", "As a test of the program alone, VASP made r²SCAN+rVV10 single points on the same structures for 1099 steps of smaller fragments without spin. Its barriers differed from our DFT code's by a mean 0.004 eV (0.6% of their mean size), and by at most 0.03."], "outcome": "The top is a saddle that was converged on DFT's forces, with a negative curvature along its mode. DFT relaxations from its two sides gave the structures before and after it. Those could stop at 0.05 eV/Å, so either may be a shelf and no true minimum.", "top_above_the_reactants_eV": {"rev-vdW-DF2": 0.86, "r²SCAN+rVV10": 0.91, "optB88-vdW": 0.84, "RPBE": 0.91, "range": "0.07 eV, 8% of their mean size (0.07 eV without RPBE)"}, "reaction_energy_eV": {"rev-vdW-DF2": -0.4, "r²SCAN+rVV10": -0.35, "optB88-vdW": -0.46, "RPBE": -0.31, "range": "0.15 eV, 39% of their mean size (0.11 eV without RPBE)", "signs": "agree"}, "rates": {"about": "By transition-state theory, at kT/h over the highest in free energy of the top and the two sides, with no tunnelling, diffusion or count of equivalent paths. Where two fragments meet, a constant is per site, and is to be multiplied by both coverages. The adsorbate's atoms vibrate harmonically on a rigid slab, with imaginary modes and those under 50 cm⁻¹ raised to that, which understates the entropy of what is loosely bound.", "°C": [200, 300, 400], "forward": {"rev-vdW-DF2_zero_point_change_to_the_top_eV": -0.14, "rev-vdW-DF2_prefactor_over_the_top_at_300_°C_per_s": "1.2e+13", "log10_rate_constant_per_s": {"rev-vdW-DF2": [5.4, 6.8, 7.8], "r²SCAN+rVV10": [4.8, 6.3, 7.4], "optB88-vdW": [5.5, 6.9, 7.9], "RPBE": [4.8, 6.4, 7.4], "range": [0.7, 0.6, 0.5], "range_without_RPBE": [0.7, 0.6, 0.5]}}, "backward": {"rev-vdW-DF2_zero_point_change_to_the_top_eV": -0.01, "rev-vdW-DF2_prefactor_over_the_top_at_300_°C_per_s": "1.5e+13", "log10_rate_constant_per_s": {"rev-vdW-DF2": [-0.2, 2.2, 3.8], "r²SCAN+rVV10": [-0.2, 2.2, 3.8], "optB88-vdW": [-0.7, 1.8, 3.5], "RPBE": [0.2, 2.5, 4.1], "range": [0.9, 0.7, 0.6], "range_without_RPBE": [0.5, 0.4, 0.3]}}}, "in_rev-vdW-DF2": {"apart": {"cyclo[CH2CH2CHCHCH]*": "C to 1 Al (×3); H to 1 Al", "CpH*": "C to 1 Al (×4)", "H*": "H to 1 Al"}, "along_the_path": {"before": {"eV_against_the_top_on_the_structures_mesh": -0.86, "parting_C8–H10_Å": 1.14, "bonded": "C to 1 Al (×3); H to 1 Al"}, "top": {"eV_against_the_top_on_the_structures_mesh": 0.0, "parting_C8–H10_Å": 1.93, "bonded": "C to 1 Al (×3); H to 1 Al"}, "after": {"eV_against_the_top_on_the_structures_mesh": -0.11, "parting_C8–H10_Å": 2.62, "bonded": "C to 1 Al (×2); H to 1 Al"}}, "at_the_top": {"bonds_to_the_slab_Å": {"C1–Al(s)": [2.0], "C3–Al(s)": [2.06], "H10–Al(s)": [1.62], "C11–Al(s)": [2.32]}, "own_bonds_Å": {"C1–C3": 1.56, "C3–C5": 1.54, "C5–C8": 1.5, "C1–C11": 1.53, "C8–C11": 1.39}, "bader_charge_e": -2.11, "bader_charges_e": {"C1": -0.6, "C3": -0.59, "C5": 0.05, "C8": -0.02, "C11": -0.37}, "work_function_eV": {"clean": 4.22, "with_it": 3.86}, "largest_move_of_a_slab_atom_Å": 0.19, "wavenumbers_cm-1": "349i 118 142 191 243 308 372 442 567 574 668 719 757 833 870 893 913 952 966 996 1024 1063 1111 1154 1179 1245 1285 1392 1415 1705 2828 2867 2939 2961 2978 3084", "structure_Å": "C1 0.00 0.00 1.91; H2 0.78 0.19 2.68; C3 -0.64 -1.42 2.08; H4 0.10 -2.12 2.50; C5 -1.82 -1.19 3.04; H6 -1.46 -1.21 4.10; H7 -2.64 -1.92 2.98; C8 -2.22 0.23 2.76; H9 -3.08 0.71 3.24; H10 -3.61 -0.40 1.58; C11 -1.19 0.93 2.15; H12 -1.05 2.00 2.39; Al(s) 0.68 0.19 0.04; Al(s) -1.00 -2.14 0.18; Al(s) -3.46 -0.62 -0.02; Al(s) -1.78 1.70 0.04"}}, "run_times": ["a search for a fragment's poses with the learned potential PET-MAD (96 atoms): 830 s on 16 vCPUs (Intel Xeon).", "a search for a step's saddles with the learned potential PET-MAD (96 atoms): 965 s on 16 vCPUs (AMD EPYC).", "rev-vdW-DF2 search for a saddle and its ends in our DFT code, with the learned potential PET-MAD choosing the steps (96 atoms): 830 s on 16 vCPUs (Intel Xeon).", "rev-vdW-DF2 relaxation of a slab in our DFT code (84 atoms): 53 s on 16 vCPUs (Intel Xeon).", "rev-vdW-DF2 single point on a slab in our DFT code, with a search for lower electronic states, 3 runs (84 to 96 atoms): 25 to 682 s each on 16 vCPUs (AMD EPYC, Intel Xeon).", "r²SCAN+rVV10 single point on a slab in our DFT code, with a search for lower electronic states, 2 runs (84 to 96 atoms): 206 to 214 s each on 16 vCPUs (Intel Xeon).", "optB88-vdW single point on a slab in our DFT code, with a search for lower electronic states, 2 runs (84 to 96 atoms): 37 to 62 s each on 16 vCPUs (AMD EPYC).", "RPBE single point on a slab in our DFT code, with a search for lower electronic states, 2 runs (84 to 96 atoms): 58 s each on 16 vCPUs (AMD EPYC, Intel Xeon).", "searches for saddles and their ends with a learned potential, and not DFT (96 atoms): 20 s on one shared H100.", "rev-vdW-DF2 force constants of an adsorbate by finite differences in our DFT code, 2 runs (96 atoms): 793 to 1,459 s each on 16 vCPUs (Intel Xeon)."]}